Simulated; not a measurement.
{"formula": "K2LiScF6", "space_group": "Fm-3m", "property": "relaxed structure and formation energy", "method": {"name": "r²SCAN", "program": "dft", "known_error": "On oxides and halides in our tests, it missed measured formation enthalpies by 0.07 eV per atom and volumes by 1% on average. Its competing phases and elements may have used any of our builds. Put on one zero, their energies agreed within 0.13 meV per atom in nine of ten, but about one magnetic run in fifty ended in another state."}, "notes": ["A learned potential took the relaxation's first steps, and DFT finished it. No distortion of lower symmetry was looked for, except any that an order of spins or orbitals brings, so the crystal may be unstable against one.", "The hull is built from a list of measured and predicted phases of these elements, in the same method. Most of those were relaxed by a learned potential and then loosely by DFT, which in a few left the potential's cell as it was.", "In our tests the cohesive energies of 22 transition metals missed by 0.4 eV per atom on average, and a compound carries its elements' errors in proportion.", "The formation energy is relative to bcc K, bcc Li, hcp Sc (ferromagnetic in r²SCAN, unlike the real metal; the moments lower that metal by about 40 meV per Sc atom) and F₂ molecules.", "Our list of phases has no other structure of this formula, so none was compared.", "The relaxed crystal is itself among the listed phases, one from the Materials Project.", "The gap of a halide in r²SCAN is typically 25 to 35% too narrow, by our tests."], "structure": {"cell": {"a": 8.115}, "sites": [["K", "8c", 0.25, 0.25, 0.25], ["Li", "4a", 0, 0, 0], ["Sc", "4b", 0.5, 0.5, 0.5], ["F", "24e", 0.2523, 0, 0]], "relaxed_in": "r²SCAN", "before_relaxation": {"source": "a calculated one from the Materials Project", "space_group": "Fm-3m", "cell": {"a": 8.29}, "sites": [["K", "8c", 0.25, 0.25, 0.25], ["Li", "4a", 0, 0, 0], ["Sc", "4b", 0.5, 0.5, 0.5], ["F", "24e", 0.2544, 0, 0]]}}, "values": {"formation_energy_eV_per_atom": -3.613, "energy_above_hull_meV_per_atom": 0, "cohesive_energy_eV_per_atom": 4.87, "band_gap_eV": 7.67, "gap_is_direct": true, "least_direct_gap_eV": 7.67, "density_g_per_cm3": 3.03, "volume_Å3_per_atom": 13.36, "magnetic_order": "none", "dimensions_of_bonding": 3, "is_polar": false, "nearest_neighbours_Å": {"Sc–F": 2.01, "Li–F": 2.05, "K–F": 2.87}, "neighbours": {"K": "12 F at 2.87 Å [KF₁₂ cuboctahedron]", "Li": "6 F at 2.05 Å [LiF₆ octahedron]", "Sc": "6 F at 2.01 Å [ScF₆ octahedron]", "F": "1 Sc at 2.01 Å, 1 Li at 2.05 Å and 4 K at 2.87 Å"}, "shortest_distances_of_other_pairs_Å": {"K–Li": 3.51, "K–Sc": 3.51}, "lowest_mixture_of_other_formulas": [{"formula": "K2ScF5", "space_group": "C2/m", "share_of_atoms": 0.8, "formation_energy_eV_per_atom": -3.699, "structure_is_by_analogy": true}, {"formula": "LiF", "space_group": "Fm-3m", "share_of_atoms": 0.2, "formation_energy_eV_per_atom": -3.171, "structure_is_from": "the Materials Project"}], "energy_above_that_mixture_meV_per_atom": -19}, "notes_on_the_results": {"notes": ["Through its 6 F, Li shares corners with 6 Sc. Through its 6 F, Sc shares corners with 6 Li. That count leaves out K.", "No moments survive from a start with parallel spins.", "The band gap is direct, at Γ."]}, "run_times": {"relaxation_and_ground_state": ["The learned potential PET-MAD, first guess at the structure, which DFT may not use (10 atoms): 9 s on 4 vCPUs (AMD EPYC).", "r²SCAN single point, 2 runs (10 atoms): 5 s (7×7×7 k-mesh) and 6 s (4×4×4 k-mesh, spin-polarised) on 4 vCPUs (AMD EPYC).", "r²SCAN relaxation (10 atoms, 4×4×4 k-mesh, 2 steps): 5 s on 4 vCPUs (AMD EPYC).", "r²SCAN single point with band energies, 2 runs (10 atoms, 4×4×4 k-mesh): 4 s (bands at 2 k-points) and 5 s (bands at 32 k-points) on 4 vCPUs (AMD EPYC).", "Together these used 2.3 vCPU-minutes."]}}